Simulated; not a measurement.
{"formula": "AgCSO3F3", "space_group": "R-3", "property": "effective masses", "method": {"name": "r²SCAN+rVV10 without spin–orbit coupling or phonons, as the bare bands' conductivity masses, averaged over each edge's carriers at 300 K", "program": "The DFT code and BoltzTraP2 26.3.1", "known_error": "In our tests against HSE06 with spin–orbit coupling, r²SCAN's mean masses were 8% off for the electrons of 12 semiconductors and 13% off for the holes of nine, which were mostly too light."}, "notes": ["A carrier's mass is the harmonic mean over directions.", "The distance to the next band is the least at one k-point, among the states within 0.1 eV of the edge.", "Values are capped at 50 mₑ. A heavier mass is only rough, and the interpolation's noise can make it far too light.", "Coordinates of k are in the reciprocal axes of the conventional cell.", "The remaining notes are on the crystal's structure and ground state.", "r²SCAN+rVV10 puts Cu's and Ag's filled d levels too high, so such a compound's gap is typically 0.8 to 1.5 eV too narrow, and can close."], "values": {"electron_mass_mₑ": 1.2, "electron_masses_by_direction_mₑ": {"in the ab plane": 0.81, "along c": 47}, "electron_density_of_states_mass_mₑ": 1.8, "effective_density_of_conduction_states_at_300_K_per_cm3": 5.8e+19, "conduction_bottom_at": "Γ", "distance_to_the_next_conduction_band_eV": 2.89, "hole_mass_mₑ": 2.9, "hole_masses_by_direction_mₑ": {"in the ab plane": 1.9, "along c": "over 50"}, "hole_density_of_states_mass_mₑ": 6.0, "effective_density_of_valence_states_at_300_K_per_cm3": 3.7e+20, "valence_top_at": "near k = (0.33, 0.34, 0.11)", "distance_to_the_next_valence_band_eV": 0.34}, "structure": {"cell": {"a": 5.147, "c": 32.539}, "sites": [["Ag", "6c", 0, 0, 0.1654], ["C", "6c", 0, 0, 0.3831], ["S", "6c", 0, 0, 0.4399], ["O", "18f", 0.0072, 0.2784, 0.451], ["F", "18f", 0.0276, 0.2562, 0.6304]], "relaxed_in": "r²SCAN+rVV10", "starting_structure": "a measured one from the Crystallography Open Database"}, "ground_state": {"method": "r²SCAN+rVV10", "program": "dft", "energy_above_hull_meV_per_atom": 127, "magnetic_order": "none"}, "notes_on_the_results": {"notes": ["Holes, whose edge lies at a point near k = (0.33, 0.34, 0.11): 1.92 mₑ in the ab plane and over 100000 along c, with a harmonic mean of 2.88. Their density-of-states mass, with all bands and valleys, is 6.05 mₑ. At the edge's own wavevector, the next band lies 0.43 eV lower. Among the states within 0.1 eV of the edge, that vertical distance falls to about 0.34 eV.", "The remaining notes are on the crystal's structure and ground state.", "Its volume ends 6% smaller than in the measured structure from which it began. The calculation leaves out thermal and zero-point expansion."]}, "run_times": {"this_property": ["r²SCAN+rVV10 single point with band energies, 5 runs (18 atoms, 49 k-points): from 7 s (bands at 46 k-points) to 19 s (bands at 320 k-points) on 16 vCPUs (AMD EPYC), summing to 65 s.", "r²SCAN+rVV10 single point with band energies (18 atoms, 49 k-points, bands at 1 k-point): 15 s on 4 vCPUs (Intel Xeon).", "BoltzTraP2, band interpolation and Boltzmann transport (18 atoms, 3 bands, 351 irreducible k-points): 9 s on 4 vCPUs (AMD EPYC).", "Together these used 19 vCPU-minutes."]}}